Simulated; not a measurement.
{"formula": "AuNb4Te8", "space_group": "R-3m", "property": "Mössbauer parameters", "of": {"nucleus": "197Au"}, "method": {"name": "r²SCAN+rVV10", "program": "dft", "known_error": "Those of linear gold(I) were 11 to 38% too small, and those of square-planar gold(III) up to 1.9 mm/s off, most of all where the measured one is near zero. These runs use the DFT code's usual PAW data, as the ground state did."}, "notes": ["The hyperfine field rests on the calculated magnetic order, leaves out its orbital and dipolar parts, which can be as large, and isn't given as a value. It has hardly been tested at this nucleus, and may be several times off.", "Spin–orbit coupling is left out, which can move the gradients at and beside Au and Te. In our tests it moved some heavy elements' by next to nothing, and Bi's in Bi₂Se₃ by over half.", "The gradients are those of the magnetic state, whose order, uneven filling of the orbitals or slight distortion can give a site a gradient or an asymmetry that the structure's symmetry forbids."], "caution": "The crystal's structure or ground state is in some doubt; see the notes after the results.", "values": {"sites": {"Au": {"isomer_shift_mm_per_s": null, "quadrupole_splitting_mm_per_s": -0.17, "Vzz_1e21_V_per_m2": -1.6, "asymmetry": 0, "Vzz_axis": "along c", "contact_hyperfine_field_T": null}}}, "structure": {"cell": {"a": 7.347, "c": 23.03}, "sites": [["Au", "3a", 0, 0, 0], ["Nb", "3b", 0, 0, 0.5], ["Nb", "9d", 0.5, 0, 0.5], ["Te", "6c", 0, 0, 0.247], ["Te", "18h", 0.1657, 0.8343, 0.0871]], "relaxed_in": "r²SCAN+rVV10", "starting_structure": "a calculated one from the Alexandria database"}, "ground_state": {"method": "r²SCAN+rVV10", "program": "dft", "energy_above_hull_meV_per_atom": 128, "magnetic_order": "ferromagnetic", "kind_of_order_is_decided_in_this_method": false}, "notes_on_the_results": {"notes": ["The parameters are for atoms at rest. Velocities are for the γ ray of 77.3 keV. The splitting has the sign of eQVzz, for the ground level's tabulated quadrupole moment Q of +547 mb (Stone, IAEA, INDC(NDS)-0833, 2021).", "At Au the isomer shift comes out as +0.61 mm/s.", "At Au the calculation gives a contact hyperfine field of +4.5 T, counted as positive along the crystal's net spin moment.", "By Löwdin's projections in the DFT code, Au's d orbitals hold 9.77 electrons, and dxy + dx²−y² − (dxz + dyz)/2 − dz² is +0.03, with z along the axis of Vzz. These counts move charge from anions to cations, so they compare only between sites with like neighbours, and to about 0.03 electron. A positive imbalance makes Vzz more positive, but uneven p orbitals, which aren't counted, often outweigh it.", "The isomer shift is against a source in Pt, from the density at the nucleus by a straight line that is fitted to the measured shifts of 12 sites. It misses those by nearly a fifth of their range, so the shift isn't given as a value.", "The remaining notes are on the crystal's structure and ground state.", "The magnetic order is undecided, since the lowest states are too close to rank with confidence. DFT often gives a metal weak moments that the real one lacks, so this one's may not be real."]}, "run_times": {"this_property": ["r²SCAN+rVV10 single point with electric field gradients (13 atoms, 675 k-points, spin-polarised): 2.1 min on 16 vCPUs (Intel Xeon).", "r²SCAN+rVV10 single point with electric field gradients on a coarser k-mesh as a check (13 atoms, 245 k-points, spin-polarised): 80 s on 4 vCPUs (Intel Xeon).", "r²SCAN+rVV10 single point (13 atoms, 400 k-points, spin-polarised): 92 s on 16 vCPUs (Intel Xeon).", "Together these used 63 vCPU-minutes."]}}